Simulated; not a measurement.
{"formula": "PbNb2O6", "space_group": "R3", "property": "electronic permittivity and Born charges", "method": {"name": "HSE06 perturbation theory, with the ions held, on the structure from r²SCAN", "program": "dft", "known_error": "In our tests of HSE06 on 19 crystals without moments, the electronic permittivity was typically 2% from the measured one, and at worst 35% too low."}, "notes": ["The indices and the reflectance, at normal incidence, hold well below the gap and above the vibrations, and the polarisability is by Clausius and Mossotti's relation. A single permittivity is a mean over directions, and the single index and the reflectance follow from the mean electronic permittivity. The principal indices are listed lowest first, and the birefringence is their spread.", "Tensors have x along a and y in the plane of a and b, and a Born tensor is that of the atom at its site's listed position, with a row for each direction of the field. An element's sites are numbered in the structure's order.", "The values leave out spin–orbit coupling.", "The remaining notes are on the crystal's structure and ground state.", "The crystal's structure is within 0.1 Å of space group R-3.", "In a wide-gap oxide of Ti, V, Nb, Ta, Mo or W, the gap in r²SCAN is typically 0 to 15% below the measured edge of absorption, by our tests."], "caution": "Some of these results are doubtful; see the notes after them.", "structure": {"cell": {"a": 10.515, "c": 11.62}, "sites": [["Pb", "3a", 0, 0, 0], ["Pb", "3a", 0, 0, 0.3177], ["Pb", "3a", 0, 0, 0.6392], ["Nb", "9b", 0.0043, 0.6526, 0.838], ["Nb", "9b", 0.0186, 0.3377, 0.1352], ["O", "9b", 0.0017, 0.2806, 0.3173], ["O", "9b", 0.0283, 0.5143, 0.4545], ["O", "9b", 0.0546, 0.669, 0.9892], ["O", "9b", 0.0951, 0.1908, 0.1304], ["O", "9b", 0.1808, 0.362, 0.5184], ["O", "9b", 0.1917, 0.0962, 0.5099]], "relaxed_in": "r²SCAN", "starting_structure": "a calculated one from the Materials Project"}, "values": {"electronic_permittivity": 5.08, "refractive_index": 2.25, "principal_refractive_indices": [2.249, 2.258, 2.258], "birefringence": 0.009, "reflectance_below_the_gap": 0.149, "electronic_polarisability_Å3_per_formula_unit": 17.0, "electronic_permittivity_tensor": [[5.1, 0, 0], [0, 5.1, 0], [0, 0, 5.06]], "born_charges_e": [{"site": "Pb1", "mean": 3.07, "tensor": [[3.02, -0.02, 0], [0.02, 3.02, 0], [0, 0, 3.17]]}, {"site": "Pb2", "mean": 3.61, "tensor": [[3.71, 0, 0], [0, 3.71, 0], [0, 0, 3.42]]}, {"site": "Pb3", "mean": 3.08, "tensor": [[3.05, -0.02, 0], [0.02, 3.05, 0], [0, 0, 3.15]]}, {"site": "Nb1", "mean": 7.21, "tensor": [[7.37, 0.11, -0.24], [0.12, 7.25, -0.56], [1.03, 0.15, 7.01]]}, {"site": "Nb2", "mean": 7.21, "tensor": [[7.19, 0.02, -0.35], [-0.02, 7.44, 0.49], [-0.38, -0.96, 7.01]]}, {"site": "O1", "mean": -2.77, "tensor": [[-1.36, 0.23, 0.42], [0.27, -1.62, -0.22], [0.57, -0.19, -5.33]]}, {"site": "O2", "mean": -3.09, "tensor": [[-2.78, 2.19, 0.45], [2.11, -5.13, -0.49], [0.53, -0.41, -1.37]]}, {"site": "O3", "mean": -2.77, "tensor": [[-1.77, -0.03, -0.38], [0.01, -1.21, -0.26], [-0.43, -0.41, -5.33]]}, {"site": "O4", "mean": -2.97, "tensor": [[-3.32, 0.09, -0.28], [0.14, -3.66, -0.81], [-0.13, -0.34, -1.94]]}, {"site": "O5", "mean": -3.1, "tensor": [[-6.41, -0.02, -0.65], [-0.11, -1.51, -0.15], [-0.62, -0.26, -1.37]]}, {"site": "O6", "mean": -2.97, "tensor": [[-3.47, -0.21, 0.88], [-0.15, -3.53, 0.18], [0.39, 0.07, -1.92]]}]}, "measured": ["Measured on PbNb2O6 (changbaiite (trigonal), R3m): refractive index 2.485 (at 589 nm, along c).", "Measured on PbNb2O6 (changbaiite (trigonal), R3m): refractive index 2.476 (at 589 nm, in the basal plane).", "Measured on PbNb2O6 (changbaiite, R3m): refractive index 2.476 (at 589 nm, along c)."], "ground_state": {"method": "r²SCAN", "program": "dft", "energy_above_hull_meV_per_atom": 0, "magnetic_order": "none"}, "notes_on_the_results": {"notes": ["The structure's stability wasn't tested in HSE06. In r²SCAN a vibration at Γ is imaginary, at 43i cm⁻¹."]}, "run_times": {"this_property": ["HSE06 single point (27 atoms, 2×2×2 k-mesh): 29 s on 16 vCPUs (Intel Xeon).", "HSE06 DFPT permittivity and Born charges with their ground state (27 atoms, 2×2×2 k-mesh, further k-points of its own for the field's response): 1.9 min on 16 vCPUs (Intel Xeon).", "Together these used 37 vCPU-minutes."]}}